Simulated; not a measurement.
{"series": "Wet etching by HF, with 4 further water molecules: Ga(OH)₂(H₂O) bound to an element of group V", "what_changes": "the group that leaves", "about": "These values are gathered from the members' own records, and the series may have further members that aren't given here. A pair of members is compared in the methods that have both. The methods disagree on it if two put it in opposite orders, each by more than any stated margin, and it's otherwise too close to tell if one is within that margin. Signs are counted likewise. A percentage is null where the mean size is within the margin. Agreement between methods doesn't show that they're right.", "quantities": [{"quantity": "the free-energy barrier at 25 °C, in kJ/mol, as the largest rise from the separate reactants, their complex or an intermediate", "methods_and_checks": ["Each cluster is a free molecule, whose name gives the bond that breaks after a dash, or as atoms 1 and 2 of its SMILES, and one step's rate isn't a film's etch rate. The functionals' values are def2-TZVPD single points by PySCF 2.15.1, in SMD water unless another continuum is named, on B3LYP-D4's structures, which a learned potential proposed, and with B3LYP-D4's vibrations. Any CCSD(T) is Psi4 1.11's DLPNO, with MP2's correction to the basis limit and ωB97M-V's solvation. The separate reactants are the cluster alone, and the etchant with its waters, each at 1 mol/L but for water, which is pure. Every method's barrier is along the path whose top is the lowest found by ωB97M-V, though it may start from a minimum beside that path, and every method's highest free energy is on that same path, which needn't be the lowest by the other methods. These calculations missed their check against measurements. ωB97M-V's barriers are 13 kJ/mol (17%) off on average for molecules in water, and order 49 of 53 clearly different pairs rightly, but its differences are about as far off as the measured ones are large. Against films' etch rates it's 27 kJ/mol (30%) off for Si, Ge and their compounds, and 44 (54%) too low for metals' oxides. It orders only 24 of 35 clear pairs of films rightly, and wrongly makes nitride faster than silica in dilute HF, and Ge slower than Si in H₂O₂.", "A metal starts with at most four neighbours here, fewer than it has in many solids, and so may react far more easily than its film. Its levels include its uptake of water, which is taken to be fast, so they aren't like for like with a nonmetal's. It can take up only the case's own few waters, which it shares with any second metal, so it may still have too few."], "members": [{"member": "Ga(OH)₂(H₂O)–PH₂", "note": "Binding first.", "ωB97M-V": 73.3, "r²SCAN-D4": 63.3, "LC-ωPBE-D3(BJ)": 56.8, "ωB97M-V in C-PCM": 80.2}, {"member": "Ga(OH)₂(H₂O)–AsH₂", "note": "Binding first.", "ωB97M-V": 81.5, "PBE0-D3(BJ)": 70.6, "r²SCAN-D4": 69.6, "LC-ωPBE-D3(BJ)": 64.1, "ωB97M-V in C-PCM": 91.4}]}, {"quantity": "the path's highest free energy above the separate reactants at 25 °C, in kJ/mol", "methods_and_checks": ["Each cluster is a free molecule, whose name gives the bond that breaks after a dash, or as atoms 1 and 2 of its SMILES, and one step's rate isn't a film's etch rate. The functionals' values are def2-TZVPD single points by PySCF 2.15.1, in SMD water unless another continuum is named, on B3LYP-D4's structures, which a learned potential proposed, and with B3LYP-D4's vibrations. Any CCSD(T) is Psi4 1.11's DLPNO, with MP2's correction to the basis limit and ωB97M-V's solvation. The separate reactants are the cluster alone, and the etchant with its waters, each at 1 mol/L but for water, which is pure. Every method's barrier is along the path whose top is the lowest found by ωB97M-V, though it may start from a minimum beside that path, and every method's highest free energy is on that same path, which needn't be the lowest by the other methods. These calculations missed their check against measurements. ωB97M-V's barriers are 13 kJ/mol (17%) off on average for molecules in water, and order 49 of 53 clearly different pairs rightly, but its differences are about as far off as the measured ones are large. Against films' etch rates it's 27 kJ/mol (30%) off for Si, Ge and their compounds, and 44 (54%) too low for metals' oxides. It orders only 24 of 35 clear pairs of films rightly, and wrongly makes nitride faster than silica in dilute HF, and Ge slower than Si in H₂O₂.", "A metal starts with at most four neighbours here, fewer than it has in many solids, and so may react far more easily than its film. Its levels include its uptake of water, which is taken to be fast, so they aren't like for like with a nonmetal's. It can take up only the case's own few waters, which it shares with any second metal, so it may still have too few."], "members": [{"member": "Ga(OH)₂(H₂O)–PH₂", "ωB97M-V": 42.3, "r²SCAN-D4": 24.3, "LC-ωPBE-D3(BJ)": 28.3, "ωB97M-V in C-PCM": 40.9}, {"member": "Ga(OH)₂(H₂O)–AsH₂", "ωB97M-V": 50.5, "PBE0-D3(BJ)": 35.4, "r²SCAN-D4": 30.9, "LC-ωPBE-D3(BJ)": 35.9, "ωB97M-V in C-PCM": 53.4}]}, {"quantity": "the free energy of the whole reaction with the neutral reagent, between separate molecules with no explicit water at 25 °C, in kJ/mol", "methods_and_checks": ["Each cluster is a free molecule, whose name gives the bond that breaks after a dash, or as atoms 1 and 2 of its SMILES, and one step's rate isn't a film's etch rate. The functionals' values are def2-TZVPD single points by PySCF 2.15.1, in SMD water unless another continuum is named, on B3LYP-D4's structures, which a learned potential proposed, and with B3LYP-D4's vibrations. Any CCSD(T) is Psi4 1.11's DLPNO, with MP2's correction to the basis limit and ωB97M-V's solvation. The separate reactants are the cluster alone, and the etchant with its waters, each at 1 mol/L but for water, which is pure.", "Against eight measured equilibria, ωB97M-V's net reactions are 28 kJ/mol (109%) too favourable for the four in which HF replaces a borate's OH, and 6 (47%) off on average for the rest.", "Against the NBS tables (Wagman et al., J. Phys. Chem. Ref. Data 11, Suppl. 2, 1982), ωB97M-V in SMD hydrates a lone HF 14 kJ/mol (43%) too weakly, and a water 4 kJ/mol (16%) too strongly, which by itself makes the side with HF too high."], "members": [{"member": "Ga(OH)₂(H₂O)–PH₂", "ωB97M-V": -60.4, "PBE0-D3(BJ)": -49.2, "r²SCAN-D4": -60.1, "LC-ωPBE-D3(BJ)": -59.2, "CCSD(T)": -55.8, "ωB97M-V in C-PCM": -59.9}, {"member": "Ga(OH)₂(H₂O)–AsH₂", "ωB97M-V": -44.9, "PBE0-D3(BJ)": -34.4, "r²SCAN-D4": -46.0, "LC-ωPBE-D3(BJ)": -45.8, "CCSD(T)": -40.4, "ωB97M-V in C-PCM": -43.2}], "agreement": {"margin": 4.0, "all methods": {"on_each_member's_sign": {"agree": 2, "disagree": 0}, "on_each_pair's_order": {"agree": 1, "disagree": 0}}, "PBE0-D3(BJ) against ωB97M-V": {"on_each_member's_sign": {"agree": 2, "disagree": 0}, "on_each_pair's_order": {"agree": 1, "disagree": 0}, "mean_difference": 10.8, "mean_absolute_difference_as_percent_of_the_mean_size": 20.6, "mean_absolute_difference_in_changes_between_members_as_percent_of_their_mean_size": 4.5}, "r²SCAN-D4 against ωB97M-V": {"on_each_member's_sign": {"agree": 2, "disagree": 0}, "on_each_pair's_order": {"agree": 1, "disagree": 0}, "mean_difference": -0.4, "mean_absolute_difference_as_percent_of_the_mean_size": 1.3, "mean_absolute_difference_in_changes_between_members_as_percent_of_their_mean_size": 9.0}, "LC-ωPBE-D3(BJ) against ωB97M-V": {"on_each_member's_sign": {"agree": 2, "disagree": 0}, "on_each_pair's_order": {"agree": 1, "disagree": 0}, "mean_difference": 0.15, "mean_absolute_difference_as_percent_of_the_mean_size": 2.0, "mean_absolute_difference_in_changes_between_members_as_percent_of_their_mean_size": 13.5}, "CCSD(T) against ωB97M-V": {"on_each_member's_sign": {"agree": 2, "disagree": 0}, "on_each_pair's_order": {"agree": 1, "disagree": 0}, "mean_difference": 4.55, "mean_absolute_difference_as_percent_of_the_mean_size": 8.6, "mean_absolute_difference_in_changes_between_members_as_percent_of_their_mean_size": 0.6}, "ωB97M-V in C-PCM against ωB97M-V": {"on_each_member's_sign": {"agree": 2, "disagree": 0}, "on_each_pair's_order": {"agree": 1, "disagree": 0}, "mean_difference": 1.1, "mean_absolute_difference_as_percent_of_the_mean_size": 2.1, "mean_absolute_difference_in_changes_between_members_as_percent_of_their_mean_size": 7.7}}}]}